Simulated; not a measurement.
{"formula": "CoMoSeO6", "space_group": "P2_12_12", "property": "effective masses", "method": {"name": "r²SCAN+U+rVV10 without spin–orbit coupling or phonons, as the bare bands' conductivity masses, averaged over each edge's carriers at 300 K", "program": "The DFT code and BoltzTraP2 26.3.1"}, "notes": ["The layers lie in the ab plane.", "A carrier's mass is the harmonic mean over directions.", "The distance to the next band is the least at one k-point, among the states within 0.1 eV of the edge.", "The moments are held in their order, which a real crystal may have lost at 300 K. Another order, even of nearly the same energy, can halve or double a heavy mass.", "These masses can depend strongly on the U, and with the same U two codes differed by a quarter in one of our tests. Real carriers in such a crystal may hop as small polarons, which are left out.", "Coordinates of k are in the reciprocal axes of the conventional cell.", "The remaining notes are on the crystal's structure and ground state.", "In our tests on oxides, the gap in r²SCAN with a U missed measured ones by 0.5 eV on average, and was about as often too wide as too narrow.", "r²SCAN+U+rVV10 can choose the wrong magnetic order, or give one to a crystal that really has none."], "caution": "Some of these results are doubtful; see the notes after them.", "values": {"electron_mass_mₑ": 2.7, "electron_masses_by_direction_mₑ": {"along a": 1.4, "along b": 2.6, "along c": 26}, "electron_mass_within_layers_mₑ": 1.9, "electron_density_of_states_mass_mₑ": 4.7, "effective_density_of_conduction_states_at_300_K_per_cm3": 2.6e+20, "conduction_bottom_at": "near k = (0.45, 0, 0.5)", "distance_to_the_next_conduction_band_of_its_spin_eV": 0.0, "hole_mass_mₑ": 3.8, "hole_masses_by_direction_mₑ": {"along b": 2.6, "along a": 3.1, "along c": 12}, "hole_mass_within_layers_mₑ": 2.8, "hole_density_of_states_mass_mₑ": 3.6, "effective_density_of_valence_states_at_300_K_per_cm3": 1.7e+20, "valence_top_at": "Γ", "distance_to_the_next_valence_band_of_its_spin_eV": 0.42}, "structure": {"cell": {"a": 4.942, "b": 5.094, "c": 8.712}, "sites": [["Co", "2a", 0, 0, 0.0267], ["Mo", "2b", 0, 0.5, 0.6807], ["Se", "2b", 0, 0.5, 0.2333], ["O", "4c", 0.1692, 0.2853, 0.5661], ["O", "4c", 0.2075, 0.6721, 0.1095], ["O", "4c", 0.2469, 0.1921, 0.2047]], "relaxed_in": "r²SCAN+U+rVV10 (U = 2.3 eV on Co and 2.7 eV on Mo)", "starting_structure": "a calculated one from the Open Quantum Materials Database"}, "ground_state": {"method": "r²SCAN+U+rVV10", "program": "dft", "energy_above_hull_meV_per_atom": 45, "magnetic_order": "antiferromagnetic"}, "notes_on_the_results": {"on_the_method": {"known_error": "We have no test on magnets or on bands as narrow as its holes', whose masses depend strongly on the functional and the U, and whose real carriers often hop as small polarons."}}, "run_times": {"this_property": ["r²SCAN+U+rVV10 single point with band energies, 7 runs (18 atoms, 180 k-points, spin-polarised): from 23 s (bands at 1 k-point) to 94 s (bands at 320 k-points) on 16 vCPUs (AMD EPYC), summing to 6.7 min.", "BoltzTraP2, band interpolation and Boltzmann transport (18 atoms, 8 bands, 600 irreducible k-points): 41 s on 4 vCPUs (AMD EPYC).", "Together these used 1.8 vCPU-hours."]}}